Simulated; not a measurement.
{"material": "amorphous Al₀.₆Si₀.₄O₀.₃₈N₀.₈₈ on 4H-SiC", "family": "amorphous insulators on GaN and silicon carbide", "design": {"channel": "4H-SiC", "host": "Al", "guest": "Si", "share": 0.4, "nitrogen": 0.7}, "what": "one periodic stack of amorphous Al₀.₆Si₀.₄O₀.₃₈N₀.₈₈ and 4H-SiC(0001), with two interfaces", "formula": "Al33C120H24N55O23Si142", "method": "Quenched from the melt with the learned potential PET-MAD, and partly relaxed in r²SCAN with the channel's inner planes held. The barriers use this stack's line-up, HSE06 edges for the channel, and dielectric-dependent PBE0 edges for the vibrating glass. The channel is two mirrored halves, whose backs are capped with hydrogen and face each other across a gap.", "check_against_measurements": {"summary": "Barriers for holes were compared with 18 photoemission values from three groups, mostly of simple oxides on GaN. A change of insulator within one group's values was 0.63 eV off, against 1.03 eV for predicting no change, but among the metal oxides alone it was hardly better than predicting no change. Barriers for electrons failed the same check (1.6 eV off, no better than no change), and oxynitrides, the interface's own dipole and the other properties are unchecked.", "properties": {"barrier for holes": {"bar": "missed, with an error in a change of 0.63 eV, where 0.5 was allowed and predicting no change gives 1.03", "least_change_taken_as_resolved": "0.65 eV"}}, "failed": {"barrier for electrons": "an error in a change of 1.63 eV, against a bar of 0.50 and 1.60 for predicting no change"}}, "known_limit": "Against 12 measured cases on GaN and SiC, ten of this method's conduction edges were within about 0.8 eV, as often high as low. MgO's was about 3 eV too low, and that of an oxide of Al and Ti 1.5 eV too high. So a change in the barrier for electrons between insulators was no better than predicting none.", "caveats": ["By our own rule, a cell is partly crystallised if its cations' strongest Bragg peak is over half a perfect crystal's. Glassy ones have 0.15 to 0.4 of it, and some lie between.", "The hybrid's gaps of these glasses can miss those of real films by about 2 eV either way. Silica's is 9.9 eV against a measured 8.9 (Afanas'ev and Stesmans, 2000), and MgO's barriers on GaN are 2.3 eV for holes and 0.1 for electrons, against a measured 1.2 and 2.8 (Supardan and colleagues, 2019)."], "quench_ps": 13.8, "partly_crystallised": false, "strongest_bragg_peak_of_the_cations": 0.411, "barriers_ev": {"electrons": 1.587, "holes": 0.242}, "r2scan_gap_at_one_k_point_ev": 1.881, "largest_force_left_ev_angstrom": 0.1, "structure_from_learned_potential": {"lattice_angstrom": [[9.228, 5.328, 0.0], [-9.228, 5.328, 0.0], [0.0, 0.0, 45.072]], "sites_fractional": [["Si", 0.0008, 0.497, 0.6094], ["Si", 0.1712, 0.8347, 0.607], ["Si", 0.0084, 0.9995, 0.6088], ["Si", 0.1731, 0.3349, 0.6097], ["Si", 0.3353, 0.6663, 0.6074], ["Si", 0.3391, 0.1687, 0.6066], ["Si", 0.504, 0.5031, 0.6077], ["Si", 0.6728, 0.8334, 0.6077], ["Si", 0.5045, 0.0013, 0.6059], ["Si", 0.6717, 0.3331, 0.608], ["Si", 0.837, 0.6662, 0.6072], ["Si", 0.838, 0.1666, 0.6077], ["C", 0.1673, 0.6651, 0.5946], ["C", 0.3379, 0.002, 0.5929], ["C", 0.1714, 0.1681, 0.5947], ["C", 0.3358, 0.5011, 0.5936], ["C", 0.5042, 0.8336, 0.594], ["C", 0.5054, 0.3352, 0.5943], ["C", 0.67, 0.6673, 0.5935], ["C", 0.8399, 1.0, 0.5946], ["C", 0.6708, 0.1674, 0.5933], ["C", 0.8364, 0.4986, 0.5946], ["C", 0.0045, 0.8332, 0.5934], ["C", 0.0052, 0.3333, 0.5949], ["Si", 0.1661, 0.6658, 0.5523], ["Si", 0.3339, 0.0006, 0.5514], ["Si", 0.1671, 0.167, 0.5524], ["Si", 0.3333, 0.5002, 0.5521], ["Si", 0.5008, 0.8331, 0.5519], ["Si", 0.5009, 0.3337, 0.5521], ["Si", 0.6669, 0.6669, 0.552], ["Si", 0.8347, 0.9998, 0.5524], ["Si", 0.6673, 0.1669, 0.5517], ["Si", 0.8339, 0.4995, 0.5523], ["Si", 0.0007, 0.8334, 0.552], ["Si", 0.0014, 0.3336, 0.5526], ["C", 0.1667, 0.5, 0.5383], ["C", 0.3333, 0.8333, 0.5383], ["C", 0.1667, 1.0, 0.5383], ["C", 0.3333, 0.3333, 0.5383], ["C", 0.5, 0.6667, 0.5383], ["C", 0.5, 0.1667, 0.5383], ["C", 0.6667, 0.5, 0.5383], ["C", 0.8333, 0.8333, 0.5383], ["C", 0.6667, 1.0, 0.5383], ["C", 0.8333, 0.3333, 0.5383], ["C", 0.0, 0.6667, 0.5383], ["C", 0.0, 0.1667, 0.5383], ["Si", 0.1667, 0.5, 0.4963], ["Si", 0.3333, 0.8333, 0.4963], ["Si", 0.1667, 1.0, 0.4963], ["Si", 0.3333, 0.3333, 0.4963], ["Si", 0.5, 0.6667, 0.4963], ["Si", 0.5, 0.1667, 0.4963], ["Si", 0.6667, 0.5, 0.4963], ["Si", 0.8333, 0.8333, 0.4963], ["Si", 0.6667, 1.0, 0.4963], ["Si", 0.8333, 0.3333, 0.4963], ["Si", 0.0, 0.6667, 0.4963], ["Si", 0.0, 0.1667, 0.4963], ["C", 0.1667, 0.6667, 0.4823], ["C", 0.3333, 0.0, 0.4823], ["C", 0.1667, 0.1667, 0.4823], ["C", 0.3333, 0.5, 0.4823], ["C", 0.5, 0.8333, 0.4823], ["C", 0.5, 0.3333, 0.4823], ["C", 0.6667, 0.6667, 0.4823], ["C", 0.8333, 0.0, 0.4823], ["C", 0.6667, 0.1667, 0.4823], ["C", 0.8333, 0.5, 0.4823], ["C", 0.0, 0.8333, 0.4823], ["C", 0.0, 0.3333, 0.4823], ["Si", 0.1667, 0.6667, 0.4404], ["Si", 0.3333, 0.0, 0.4404], ["Si", 0.1667, 0.1667, 0.4404], ["Si", 0.3333, 0.5, 0.4404], ["Si", 0.5, 0.8333, 0.4404], ["Si", 0.5, 0.3333, 0.4404], ["Si", 0.6667, 0.6667, 0.4404], ["Si", 0.8333, 0.0, 0.4404], ["Si", 0.6667, 0.1667, 0.4404], ["Si", 0.8333, 0.5, 0.4404], ["Si", 0.0, 0.8333, 0.4404], ["Si", 0.0, 0.3333, 0.4404], ["C", 1.0, 0.5, 0.4266], ["C", 0.1667, 0.8333, 0.4266], ["C", 0.0, 0.0, 0.4266], ["C", 0.1667, 0.3333, 0.4266], ["C", 0.3333, 0.6667, 0.4266], ["C", 0.3333, 0.1667, 0.4266], ["C", 0.5, 0.5, 0.4266], ["C", 0.6667, 0.8333, 0.4266], ["C", 0.5, 1.0, 0.4266], ["C", 0.6667, 0.3333, 0.4266], ["C", 0.8333, 0.6667, 0.4266], ["C", 0.8333, 0.1667, 0.4266], ["Si", 1.0, 0.5, 0.3846], ["Si", 0.1667, 0.8333, 0.3846], ["Si", 0.0, 0.0, 0.3846], ["Si", 0.1667, 0.3333, 0.3846], ["Si", 0.3333, 0.6667, 0.3846], ["Si", 0.3333, 0.1667, 0.3846], ["Si", 0.5, 0.5, 0.3846], ["Si", 0.6667, 0.8333, 0.3846], ["Si", 0.5, 1.0, 0.3846], ["Si", 0.6667, 0.3333, 0.3846], ["Si", 0.8333, 0.6667, 0.3846], ["Si", 0.8333, 0.1667, 0.3846], ["C", 0.1667, 0.6667, 0.3706], ["C", 0.3333, 0.0, 0.3706], ["C", 0.1667, 0.1667, 0.3706], ["C", 0.3333, 0.5, 0.3706], ["C", 0.5, 0.8333, 0.3706], ["C", 0.5, 0.3333, 0.3706], ["C", 0.6667, 0.6667, 0.3706], ["C", 0.8333, 0.0, 0.3706], ["C", 0.6667, 0.1667, 0.3706], ["C", 0.8333, 0.5, 0.3706], ["C", 0.0, 0.8333, 0.3706], ["C", 0.0, 0.3333, 0.3706], ["H", 0.1667, 0.6667, 0.3468], ["H", 0.3333, 0.0, 0.3468], ["H", 0.1667, 0.1667, 0.3468], ["H", 0.3333, 0.5, 0.3468], ["H", 0.5, 0.8333, 0.3468], ["H", 0.5, 0.3333, 0.3468], ["H", 0.6667, 0.6667, 0.3468], ["H", 0.8333, 0.0, 0.3468], ["H", 0.6667, 0.1667, 0.3468], ["H", 0.8333, 0.5, 0.3468], ["H", 0.0, 0.8333, 0.3468], ["H", 0.0, 0.3333, 0.3468], ["Si", 0.995, 0.5047, 0.9998], ["Si", 0.1656, 0.8354, 0.0011], ["Si", 0.9974, 0.0066, 0.0002], ["Si", 0.1654, 0.3359, 0.0003], ["Si", 0.3291, 0.6679, 0.0019], ["Si", 0.3322, 0.1704, 0.9974], ["Si", 0.4973, 0.5038, 0.0009], ["Si", 0.6667, 0.8397, 0.0002], ["Si", 0.4944, 0.0021, 0.9983], ["Si", 0.6645, 0.3367, 0.9979], ["Si", 0.8248, 0.6672, 0.9982], ["Si", 0.8278, 0.1677, 0.0012], ["C", 0.1632, 0.669, 0.015], ["C", 0.3309, 0.0031, 0.0132], ["C", 0.1664, 0.1695, 0.0133], ["C", 0.3308, 0.5018, 0.0152], ["C", 0.4974, 0.8378, 0.0131], ["C", 0.4986, 0.3359, 0.0129], ["C", 0.6629, 0.6708, 0.0144], ["C", 0.8319, 0.0048, 0.0152], ["C", 0.6613, 0.1683, 0.0129], ["C", 0.8283, 0.5012, 0.0136], ["C", 0.9972, 0.836, 0.0121], ["C", 0.9966, 0.3353, 0.0128], ["Si", 0.1658, 0.667, 0.0564], ["Si", 0.3332, 0.0007, 0.0556], ["Si", 0.1671, 0.1672, 0.0555], ["Si", 0.3333, 0.5002, 0.0565], ["Si", 0.4998, 0.8345, 0.0556], ["Si", 0.5001, 0.3338, 0.0553], ["Si", 0.6661, 0.6672, 0.0559], ["Si", 0.8331, 0.0008, 0.0564], ["Si", 0.6655, 0.167, 0.0556], ["Si", 0.8319, 0.5, 0.0555], ["Si", 0.9993, 0.8335, 0.0553], ["Si", 0.9994, 0.3336, 0.0556], ["C", 0.1667, 0.5, 0.0697], ["C", 0.3333, 0.8333, 0.0697], ["C", 0.1667, 1.0, 0.0697], ["C", 0.3333, 0.3333, 0.0697], ["C", 0.5, 0.6667, 0.0697], ["C", 0.5, 0.1667, 0.0697], ["C", 0.6667, 0.5, 0.0697], ["C", 0.8333, 0.8333, 0.0697], ["C", 0.6667, 1.0, 0.0697], ["C", 0.8333, 0.3333, 0.0697], ["C", 0.0, 0.6667, 0.0697], ["C", 0.0, 0.1667, 0.0697], ["Si", 0.1667, 0.5, 0.1117], ["Si", 0.3333, 0.8333, 0.1117], ["Si", 0.1667, 1.0, 0.1117], ["Si", 0.3333, 0.3333, 0.1117], ["Si", 0.5, 0.6667, 0.1117], ["Si", 0.5, 0.1667, 0.1117], ["Si", 0.6667, 0.5, 0.1117], ["Si", 0.8333, 0.8333, 0.1117], ["Si", 0.6667, 1.0, 0.1117], ["Si", 0.8333, 0.3333, 0.1117], ["Si", 0.0, 0.6667, 0.1117], ["Si", 0.0, 0.1667, 0.1117], ["C", 0.1667, 0.6667, 0.1257], ["C", 0.3333, 0.0, 0.1257], ["C", 0.1667, 0.1667, 0.1257], ["C", 0.3333, 0.5, 0.1257], ["C", 0.5, 0.8333, 0.1257], ["C", 0.5, 0.3333, 0.1257], ["C", 0.6667, 0.6667, 0.1257], ["C", 0.8333, 0.0, 0.1257], ["C", 0.6667, 0.1667, 0.1257], ["C", 0.8333, 0.5, 0.1257], ["C", 0.0, 0.8333, 0.1257], ["C", 0.0, 0.3333, 0.1257], ["Si", 0.1667, 0.6667, 0.1676], ["Si", 0.3333, 0.0, 0.1676], ["Si", 0.1667, 0.1667, 0.1676], ["Si", 0.3333, 0.5, 0.1676], ["Si", 0.5, 0.8333, 0.1676], ["Si", 0.5, 0.3333, 0.1676], ["Si", 0.6667, 0.6667, 0.1676], ["Si", 0.8333, 0.0, 0.1676], ["Si", 0.6667, 0.1667, 0.1676], ["Si", 0.8333, 0.5, 0.1676], ["Si", 0.0, 0.8333, 0.1676], ["Si", 0.0, 0.3333, 0.1676], ["C", 1.0, 0.5, 0.1814], ["C", 0.1667, 0.8333, 0.1814], ["C", 0.0, 0.0, 0.1814], ["C", 0.1667, 0.3333, 0.1814], ["C", 0.3333, 0.6667, 0.1814], ["C", 0.3333, 0.1667, 0.1814], ["C", 0.5, 0.5, 0.1814], ["C", 0.6667, 0.8333, 0.1814], ["C", 0.5, 1.0, 0.1814], ["C", 0.6667, 0.3333, 0.1814], ["C", 0.8333, 0.6667, 0.1814], ["C", 0.8333, 0.1667, 0.1814], ["Si", 1.0, 0.5, 0.2235], ["Si", 0.1667, 0.8333, 0.2235], ["Si", 0.0, 0.0, 0.2235], ["Si", 0.1667, 0.3333, 0.2235], ["Si", 0.3333, 0.6667, 0.2235], ["Si", 0.3333, 0.1667, 0.2235], ["Si", 0.5, 0.5, 0.2235], ["Si", 0.6667, 0.8333, 0.2235], ["Si", 0.5, 1.0, 0.2235], ["Si", 0.6667, 0.3333, 0.2235], ["Si", 0.8333, 0.6667, 0.2235], ["Si", 0.8333, 0.1667, 0.2235], ["C", 0.1667, 0.6667, 0.2374], ["C", 0.3333, 0.0, 0.2374], ["C", 0.1667, 0.1667, 0.2374], ["C", 0.3333, 0.5, 0.2374], ["C", 0.5, 0.8333, 0.2374], ["C", 0.5, 0.3333, 0.2374], ["C", 0.6667, 0.6667, 0.2374], ["C", 0.8333, 0.0, 0.2374], ["C", 0.6667, 0.1667, 0.2374], ["C", 0.8333, 0.5, 0.2374], ["C", 0.0, 0.8333, 0.2374], ["C", 0.0, 0.3333, 0.2374], ["H", 0.1667, 0.6667, 0.2612], ["H", 0.3333, 0.0, 0.2612], ["H", 0.1667, 0.1667, 0.2612], ["H", 0.3333, 0.5, 0.2612], ["H", 0.5, 0.8333, 0.2612], ["H", 0.5, 0.3333, 0.2612], ["H", 0.6667, 0.6667, 0.2612], ["H", 0.8333, 0.0, 0.2612], ["H", 0.6667, 0.1667, 0.2612], ["H", 0.8333, 0.5, 0.2612], ["H", 0.0, 0.8333, 0.2612], ["H", 0.0, 0.3333, 0.2612], ["N", 0.8493, 0.5316, 0.7598], ["N", 0.0698, 0.4385, 0.7609], ["Al", 0.5074, 0.6672, 0.6622], ["N", 0.1294, 0.7495, 0.8632], ["Al", 0.6435, 0.9336, 0.8948], ["Al", 0.7727, 0.769, 0.8827], ["Si", 0.835, 0.0051, 0.9488], ["O", 0.8056, 0.1445, 0.9631], ["N", 0.922, 0.8269, 0.7509], ["O", 0.8214, 0.1562, 0.6435], ["Al", 0.9815, 0.509, 0.7358], ["Al", 0.4963, 0.9886, 0.818], ["N", 0.3664, 0.0016, 0.7495], ["Al", 0.3065, 0.0021, 0.9416], ["Si", 0.7786, 0.0633, 0.7293], ["N", 0.3795, 0.5035, 0.8635], ["Al", 0.0203, 0.5865, 0.8886], ["Si", 0.4445, 0.6343, 0.8926], ["N", 0.2618, 0.308, 0.752], ["Al", 0.655, 0.6801, 0.9462], ["N", 0.6604, 0.9825, 0.8056], ["Si", 0.3521, 0.9926, 0.7121], ["Al", 0.681, 0.0054, 0.661], ["N", 0.9095, 0.1485, 0.8572], ["Si", 0.4432, 0.1547, 0.7713], ["Si", 0.9737, 0.705, 0.7661], ["N", 0.9626, 0.1377, 0.7323], ["N", 0.5079, 0.3537, 0.9012], ["O", 0.1606, 0.6721, 0.9151], ["Al", 0.3229, 0.8557, 0.8803], ["Al", 0.4326, 0.3859, 0.7325], ["O", 0.9841, 0.0261, 0.9641], ["Si", 0.3161, 0.1027, 0.8329], ["N", 0.6771, 0.8342, 0.6474], ["O", 0.7202, 0.1645, 0.7473], ["Si", 0.3213, 0.5026, 0.9511], ["N", 0.4152, 0.2677, 0.8487], ["Si", 0.1231, 0.9101, 0.8752], ["Al", 0.6566, 0.1591, 0.9426], ["O", 0.189, 0.3352, 0.8074], ["Si", 0.3371, 0.8342, 0.6599], ["N", 0.1946, 0.3458, 0.648], ["Al", 0.1702, 0.7142, 0.8234], ["N", 0.9933, 0.4798, 0.6481], ["Al", 0.2679, 0.8126, 0.7643], ["N", 0.4933, 0.5019, 0.6454], ["O", 0.1906, 0.8297, 0.9629], ["O", 0.6479, 0.4866, 0.8056], ["N", 0.8322, 0.3909, 0.7038], ["O", 0.8349, 0.6711, 0.6428], ["N", 0.9684, 0.9056, 0.8867], ["N", 0.6861, 0.8542, 0.9624], ["N", 0.3415, 0.1694, 0.9595], ["O", 0.321, 0.5144, 0.916], ["O", 0.7038, 0.0346, 0.6976], ["Si", 0.3521, 0.3355, 0.8762], ["Al", 0.0297, 0.8349, 0.7169], ["Al", 0.806, 0.2483, 0.8753], ["N", 0.3365, 0.6774, 0.6468], ["Si", 0.3507, 0.6837, 0.7144], ["N", 0.28, 0.985, 0.9011], ["Al", 0.6672, 0.4777, 0.7666], ["O", 0.8286, 0.8273, 0.8193], ["Al", 0.7948, 0.9799, 0.8316], ["N", 0.0205, 0.9835, 0.6471], ["N", 0.6428, 0.1226, 0.9016], ["N", 0.1527, 0.5255, 0.8255], ["O", 0.7049, 0.8712, 0.8627], ["N", 0.1983, 0.5142, 0.7057], ["O", 0.9871, 0.4068, 0.8803], ["Al", 0.8462, 0.8226, 0.6604], ["N", 0.6713, 0.3168, 0.6474], ["N", 0.1624, 0.2365, 0.8824], ["Al", 0.0208, 0.9082, 0.8113], ["O", 0.7067, 0.5999, 0.86], ["N", 0.0302, 0.0613, 0.7878], ["N", 0.7309, 0.9067, 0.7492], ["N", 0.0964, 0.722, 0.7375], ["N", 0.4479, 0.7945, 0.8878], ["Al", 0.5043, 0.1696, 0.8803], ["Si", 0.8355, 0.3952, 0.6673], ["Si", 0.3504, 0.3494, 0.6609], ["N", 0.6662, 0.3325, 0.9577], ["Si", 0.176, 0.9961, 0.6612], ["N", 0.3462, 0.1726, 0.6473], ["N", 0.5087, 0.6489, 0.8061], ["O", 0.4908, 0.0161, 0.9604], ["Si", 0.2012, 0.2142, 0.7841], ["N", 0.9987, 0.529, 0.9621], ["O", 0.8498, 0.7855, 0.6979], ["Al", 0.3385, 0.5328, 0.8246], ["N", 0.8, 0.653, 0.9612], ["N", 0.3174, 0.1539, 0.7953], ["Si", 0.1621, 0.6603, 0.9501], ["Si", 0.0642, 0.4017, 0.7971], ["Si", 0.5121, 0.1684, 0.6609], ["N", 0.2001, 0.8584, 0.645], ["Al", 0.7343, 0.1665, 0.7883], ["N", 0.8387, 0.5385, 0.904], ["Al", 0.7305, 0.7482, 0.7312], ["Al", 0.5913, 0.324, 0.8263], ["Si", 0.9834, 0.0805, 0.8864], ["O", 0.897, 0.2856, 0.8054], ["N", 0.1446, 0.9992, 0.8423], ["O", 0.3844, 0.7353, 0.7494], ["Si", 0.926, 0.9936, 0.7572], ["N", 0.3481, 0.8347, 0.6971], ["N", 0.3071, 0.6483, 0.9638], ["O", 0.4988, 0.6892, 0.7003], ["N", 0.69, 0.3267, 0.8601], ["Al", 0.089, 0.3407, 0.8602], ["N", 0.0672, 0.7702, 0.7976], ["N", 0.1906, 0.9816, 0.6981], ["Si", 0.6891, 0.4612, 0.8827], ["N", 0.5715, 0.1794, 0.7985], ["N", 0.5019, 0.0012, 0.6457], ["N", 0.616, 0.6913, 0.9076], ["Al", 0.5145, 0.7968, 0.7854], ["N", 0.4159, 0.0223, 0.8499], ["N", 0.5027, 0.1437, 0.6971], ["N", 0.3515, 0.8197, 0.8013], ["O", 0.3822, 0.3568, 0.6953], ["N", 0.8422, 0.0319, 0.9125], ["N", 0.4823, 0.5043, 0.9613], ["Al", 0.1258, 0.3435, 0.7349], ["Al", 0.6558, 0.2608, 0.7229], ["Al", 0.4921, 0.3381, 0.9435], ["O", 0.6003, 0.5681, 0.7419], ["Al", 0.1624, 0.4883, 0.6658], ["O", 0.1835, 0.3535, 0.9639], ["Al", 0.6635, 0.6484, 0.8229], ["Al", 0.8326, 0.5173, 0.9445], ["N", 0.5398, 0.3035, 0.7483]]}, "structure_after_r2scan": {"lattice_angstrom": [[9.228, 5.328, 0.0], [-9.228, 5.328, 0.0], [0.0, 0.0, 45.072]], "sites_fractional": [["Si", 0.0004, 0.4948, 0.6098], ["Si", 0.1711, 0.8326, 0.6073], ["Si", 0.0081, 0.9974, 0.6092], ["Si", 0.1729, 0.3327, 0.6099], ["Si", 0.3351, 0.6642, 0.6075], ["Si", 0.3384, 0.1662, 0.6068], ["Si", 0.5039, 0.5007, 0.608], ["Si", 0.6727, 0.8313, 0.6078], ["Si", 0.504, 0.9994, 0.606], ["Si", 0.6715, 0.3311, 0.6083], ["Si", 0.8367, 0.6642, 0.6073], ["Si", 0.8377, 0.1645, 0.6077], ["C", 0.1672, 0.6632, 0.5948], ["C", 0.3376, 0.0002, 0.593], ["C", 0.1711, 0.1661, 0.5948], ["C", 0.3359, 0.4993, 0.5936], ["C", 0.504, 0.8318, 0.5941], ["C", 0.5049, 0.333, 0.5945], ["C", 0.6699, 0.6653, 0.5936], ["C", 0.8397, 0.9982, 0.5946], ["C", 0.6706, 0.1657, 0.5934], ["C", 0.8363, 0.4969, 0.5948], ["C", 0.0043, 0.8312, 0.5935], ["C", 0.0049, 0.3317, 0.5951], ["Si", 0.1659, 0.6653, 0.5525], ["Si", 0.3339, 0.0004, 0.5516], ["Si", 0.167, 0.1666, 0.5525], ["Si", 0.3333, 0.4999, 0.5522], ["Si", 0.5008, 0.8328, 0.552], ["Si", 0.501, 0.3334, 0.5522], ["Si", 0.6668, 0.6666, 0.552], ["Si", 0.8348, 0.9994, 0.5525], ["Si", 0.6672, 0.1667, 0.5518], ["Si", 0.8339, 0.4992, 0.5525], ["Si", 0.0007, 0.8331, 0.5521], ["Si", 0.0014, 0.3333, 0.5528], ["C", 0.1667, 0.5, 0.5383], ["C", 0.3333, 0.8333, 0.5383], ["C", 0.1667, 1.0, 0.5383], ["C", 0.3333, 0.3333, 0.5383], ["C", 0.5, 0.6667, 0.5383], ["C", 0.5, 0.1667, 0.5383], ["C", 0.6667, 0.5, 0.5383], ["C", 0.8333, 0.8333, 0.5383], ["C", 0.6667, 1.0, 0.5383], ["C", 0.8333, 0.3333, 0.5383], ["C", 0.0, 0.6667, 0.5383], ["C", 0.0, 0.1667, 0.5383], ["Si", 0.1667, 0.5, 0.4963], ["Si", 0.3333, 0.8333, 0.4963], ["Si", 0.1667, 1.0, 0.4963], ["Si", 0.3333, 0.3333, 0.4963], ["Si", 0.5, 0.6667, 0.4963], ["Si", 0.5, 0.1667, 0.4963], ["Si", 0.6667, 0.5, 0.4963], ["Si", 0.8333, 0.8333, 0.4963], ["Si", 0.6667, 1.0, 0.4963], ["Si", 0.8333, 0.3333, 0.4963], ["Si", 0.0, 0.6667, 0.4963], ["Si", 0.0, 0.1667, 0.4963], ["C", 0.1667, 0.6667, 0.4823], ["C", 0.3333, 0.0, 0.4823], ["C", 0.1667, 0.1667, 0.4823], ["C", 0.3333, 0.5, 0.4823], ["C", 0.5, 0.8333, 0.4823], ["C", 0.5, 0.3333, 0.4823], ["C", 0.6667, 0.6667, 0.4823], ["C", 0.8333, 0.0, 0.4823], ["C", 0.6667, 0.1667, 0.4823], ["C", 0.8333, 0.5, 0.4823], ["C", 0.0, 0.8333, 0.4823], ["C", 0.0, 0.3333, 0.4823], ["Si", 0.1667, 0.6667, 0.4404], ["Si", 0.3333, 0.0, 0.4404], ["Si", 0.1667, 0.1667, 0.4404], ["Si", 0.3333, 0.5, 0.4404], ["Si", 0.5, 0.8333, 0.4404], ["Si", 0.5, 0.3333, 0.4404], ["Si", 0.6667, 0.6667, 0.4404], ["Si", 0.8333, 0.0, 0.4404], ["Si", 0.6667, 0.1667, 0.4404], ["Si", 0.8333, 0.5, 0.4404], ["Si", 0.0, 0.8333, 0.4404], ["Si", 0.0, 0.3333, 0.4404], ["C", 1.0, 0.5, 0.4266], ["C", 0.1667, 0.8333, 0.4266], ["C", 0.0, 0.0, 0.4266], ["C", 0.1667, 0.3333, 0.4266], ["C", 0.3333, 0.6667, 0.4266], ["C", 0.3333, 0.1667, 0.4266], ["C", 0.5, 0.5, 0.4266], ["C", 0.6667, 0.8333, 0.4266], ["C", 0.5, 1.0, 0.4266], ["C", 0.6667, 0.3333, 0.4266], ["C", 0.8333, 0.6667, 0.4266], ["C", 0.8333, 0.1667, 0.4266], ["Si", 1.0, 0.5, 0.3846], ["Si", 0.1667, 0.8333, 0.3846], ["Si", 0.0, 0.0, 0.3846], ["Si", 0.1667, 0.3333, 0.3846], ["Si", 0.3333, 0.6667, 0.3846], ["Si", 0.3333, 0.1667, 0.3846], ["Si", 0.5, 0.5, 0.3846], ["Si", 0.6667, 0.8333, 0.3846], ["Si", 0.5, 1.0, 0.3846], ["Si", 0.6667, 0.3333, 0.3846], ["Si", 0.8333, 0.6667, 0.3846], ["Si", 0.8333, 0.1667, 0.3846], ["C", 0.1667, 0.6667, 0.3706], ["C", 0.3333, 0.0, 0.3706], ["C", 0.1667, 0.1667, 0.3706], ["C", 0.3333, 0.5, 0.3706], ["C", 0.5, 0.8333, 0.3706], ["C", 0.5, 0.3333, 0.3706], ["C", 0.6667, 0.6667, 0.3706], ["C", 0.8333, 0.0, 0.3706], ["C", 0.6667, 0.1667, 0.3706], ["C", 0.8333, 0.5, 0.3706], ["C", 0.0, 0.8333, 0.3706], ["C", 0.0, 0.3333, 0.3706], ["H", 0.1667, 0.6667, 0.3468], ["H", 0.3333, 0.0, 0.3468], ["H", 0.1667, 0.1667, 0.3468], ["H", 0.3333, 0.5, 0.3468], ["H", 0.5, 0.8333, 0.3468], ["H", 0.5, 0.3333, 0.3468], ["H", 0.6667, 0.6667, 0.3468], ["H", 0.8333, 0.0, 0.3468], ["H", 0.6667, 0.1667, 0.3468], ["H", 0.8333, 0.5, 0.3468], ["H", 0.0, 0.8333, 0.3468], ["H", 0.0, 0.3333, 0.3468], ["Si", 0.9937, 0.5031, 0.0002], ["Si", 0.1646, 0.8334, 0.0013], ["Si", 0.9961, 0.0053, 0.0003], ["Si", 0.164, 0.3341, 0.0006], ["Si", 0.3275, 0.6662, 0.002], ["Si", 0.3302, 0.1677, 0.9976], ["Si", 0.4957, 0.5019, 0.0011], ["Si", 0.6657, 0.8378, 0.0004], ["Si", 0.4933, 0.0004, 0.9987], ["Si", 0.6632, 0.3346, 0.9982], ["Si", 0.8236, 0.6654, 0.9983], ["Si", 0.8267, 0.1657, 0.0014], ["C", 0.1622, 0.6677, 0.0153], ["C", 0.3296, 0.0012, 0.0135], ["C", 0.1651, 0.168, 0.0135], ["C", 0.3297, 0.5004, 0.0154], ["C", 0.4963, 0.8359, 0.0132], ["C", 0.4972, 0.3341, 0.013], ["C", 0.6618, 0.6691, 0.0146], ["C", 0.8307, 0.0032, 0.0154], ["C", 0.6607, 0.1669, 0.0132], ["C", 0.8271, 0.4997, 0.014], ["C", 0.9964, 0.8349, 0.012], ["C", 0.9955, 0.3338, 0.0129], ["Si", 0.1657, 0.6669, 0.0565], ["Si", 0.3329, 0.0004, 0.0556], ["Si", 0.1669, 0.1669, 0.0555], ["Si", 0.3331, 0.5, 0.0565], ["Si", 0.4995, 0.8341, 0.0556], ["Si", 0.4999, 0.3335, 0.0553], ["Si", 0.6658, 0.6669, 0.0559], ["Si", 0.833, 0.0005, 0.0564], ["Si", 0.6653, 0.1667, 0.0556], ["Si", 0.8316, 0.4996, 0.0555], ["Si", 0.9992, 0.8334, 0.0551], ["Si", 0.9991, 0.3332, 0.0556], ["C", 0.1667, 0.5, 0.0697], ["C", 0.3333, 0.8333, 0.0697], ["C", 0.1667, 1.0, 0.0697], ["C", 0.3333, 0.3333, 0.0697], ["C", 0.5, 0.6667, 0.0697], ["C", 0.5, 0.1667, 0.0697], ["C", 0.6667, 0.5, 0.0697], ["C", 0.8333, 0.8333, 0.0697], ["C", 0.6667, 1.0, 0.0697], ["C", 0.8333, 0.3333, 0.0697], ["C", 0.0, 0.6667, 0.0697], ["C", 0.0, 0.1667, 0.0697], ["Si", 0.1667, 0.5, 0.1117], ["Si", 0.3333, 0.8333, 0.1117], ["Si", 0.1667, 1.0, 0.1117], ["Si", 0.3333, 0.3333, 0.1117], ["Si", 0.5, 0.6667, 0.1117], ["Si", 0.5, 0.1667, 0.1117], ["Si", 0.6667, 0.5, 0.1117], ["Si", 0.8333, 0.8333, 0.1117], ["Si", 0.6667, 1.0, 0.1117], ["Si", 0.8333, 0.3333, 0.1117], ["Si", 0.0, 0.6667, 0.1117], ["Si", 0.0, 0.1667, 0.1117], ["C", 0.1667, 0.6667, 0.1257], ["C", 0.3333, 0.0, 0.1257], ["C", 0.1667, 0.1667, 0.1257], ["C", 0.3333, 0.5, 0.1257], ["C", 0.5, 0.8333, 0.1257], ["C", 0.5, 0.3333, 0.1257], ["C", 0.6667, 0.6667, 0.1257], ["C", 0.8333, 0.0, 0.1257], ["C", 0.6667, 0.1667, 0.1257], ["C", 0.8333, 0.5, 0.1257], ["C", 0.0, 0.8333, 0.1257], ["C", 0.0, 0.3333, 0.1257], ["Si", 0.1667, 0.6667, 0.1676], ["Si", 0.3333, 0.0, 0.1676], ["Si", 0.1667, 0.1667, 0.1676], ["Si", 0.3333, 0.5, 0.1676], ["Si", 0.5, 0.8333, 0.1676], ["Si", 0.5, 0.3333, 0.1676], ["Si", 0.6667, 0.6667, 0.1676], ["Si", 0.8333, 0.0, 0.1676], ["Si", 0.6667, 0.1667, 0.1676], ["Si", 0.8333, 0.5, 0.1676], ["Si", 0.0, 0.8333, 0.1676], ["Si", 0.0, 0.3333, 0.1676], ["C", 1.0, 0.5, 0.1814], ["C", 0.1667, 0.8333, 0.1814], ["C", 0.0, 0.0, 0.1814], ["C", 0.1667, 0.3333, 0.1814], ["C", 0.3333, 0.6667, 0.1814], ["C", 0.3333, 0.1667, 0.1814], ["C", 0.5, 0.5, 0.1814], ["C", 0.6667, 0.8333, 0.1814], ["C", 0.5, 1.0, 0.1814], ["C", 0.6667, 0.3333, 0.1814], ["C", 0.8333, 0.6667, 0.1814], ["C", 0.8333, 0.1667, 0.1814], ["Si", 1.0, 0.5, 0.2235], ["Si", 0.1667, 0.8333, 0.2235], ["Si", 0.0, 0.0, 0.2235], ["Si", 0.1667, 0.3333, 0.2235], ["Si", 0.3333, 0.6667, 0.2235], ["Si", 0.3333, 0.1667, 0.2235], ["Si", 0.5, 0.5, 0.2235], ["Si", 0.6667, 0.8333, 0.2235], ["Si", 0.5, 1.0, 0.2235], ["Si", 0.6667, 0.3333, 0.2235], ["Si", 0.8333, 0.6667, 0.2235], ["Si", 0.8333, 0.1667, 0.2235], ["C", 0.1667, 0.6667, 0.2374], ["C", 0.3333, 0.0, 0.2374], ["C", 0.1667, 0.1667, 0.2374], ["C", 0.3333, 0.5, 0.2374], ["C", 0.5, 0.8333, 0.2374], ["C", 0.5, 0.3333, 0.2374], ["C", 0.6667, 0.6667, 0.2374], ["C", 0.8333, 0.0, 0.2374], ["C", 0.6667, 0.1667, 0.2374], ["C", 0.8333, 0.5, 0.2374], ["C", 0.0, 0.8333, 0.2374], ["C", 0.0, 0.3333, 0.2374], ["H", 0.1667, 0.6667, 0.2612], ["H", 0.3333, 0.0, 0.2612], ["H", 0.1667, 0.1667, 0.2612], ["H", 0.3333, 0.5, 0.2612], ["H", 0.5, 0.8333, 0.2612], ["H", 0.5, 0.3333, 0.2612], ["H", 0.6667, 0.6667, 0.2612], ["H", 0.8333, 0.0, 0.2612], ["H", 0.6667, 0.1667, 0.2612], ["H", 0.8333, 0.5, 0.2612], ["H", 0.0, 0.8333, 0.2612], ["H", 0.0, 0.3333, 0.2612], ["N", 0.847, 0.521, 0.7604], ["N", 0.0709, 0.4312, 0.761], ["Al", 0.5071, 0.6636, 0.6625], ["N", 0.1212, 0.7406, 0.8636], ["Al", 0.636, 0.9274, 0.8954], ["Al", 0.7657, 0.7615, 0.8825], ["Si", 0.8324, 0.0027, 0.9489], ["O", 0.8022, 0.1408, 0.9636], ["N", 0.9198, 0.8172, 0.7509], ["O", 0.8215, 0.1529, 0.6435], ["Al", 0.9793, 0.5003, 0.7364], ["Al", 0.4871, 0.9768, 0.8181], ["N", 0.3639, 0.9932, 0.7499], ["Al", 0.3026, 0.9987, 0.9414], ["Si", 0.7804, 0.0583, 0.7288], ["N", 0.3778, 0.4975, 0.8638], ["Al", 0.0119, 0.5779, 0.8888], ["Si", 0.4409, 0.628, 0.8926], ["N", 0.2613, 0.2991, 0.7519], ["Al", 0.6531, 0.6771, 0.9463], ["N", 0.6485, 0.9666, 0.8053], ["Si", 0.3504, 0.9869, 0.7125], ["Al", 0.6816, 0.0027, 0.6609], ["N", 0.899, 0.1397, 0.8573], ["Si", 0.4406, 0.1463, 0.7717], ["Si", 0.9699, 0.6953, 0.7664], ["N", 0.9644, 0.134, 0.7319], ["N", 0.5018, 0.347, 0.9015], ["O", 0.1523, 0.664, 0.9153], ["Al", 0.3163, 0.8479, 0.8803], ["Al", 0.432, 0.3786, 0.7327], ["O", 0.9821, 0.0264, 0.9644], ["Si", 0.3086, 0.0918, 0.833], ["N", 0.6764, 0.8309, 0.6475], ["O", 0.7191, 0.1563, 0.7473], ["Si", 0.3193, 0.4997, 0.9512], ["N", 0.408, 0.2555, 0.8496], ["Si", 0.114, 0.9014, 0.8752], ["Al", 0.6533, 0.1558, 0.9428], ["O", 0.1858, 0.3255, 0.807], ["Si", 0.337, 0.8307, 0.6601], ["N", 0.1948, 0.3427, 0.6482], ["Al", 0.1585, 0.7001, 0.8237], ["N", 0.9933, 0.477, 0.6486], ["Al", 0.2648, 0.8034, 0.7643], ["N", 0.4935, 0.4985, 0.6459], ["O", 0.1902, 0.8269, 0.9632], ["O", 0.6436, 0.4767, 0.8059], ["N", 0.831, 0.3844, 0.7042], ["O", 0.8344, 0.6685, 0.643], ["N", 0.9606, 0.8986, 0.8872], ["N", 0.6861, 0.8511, 0.9628], ["N", 0.3396, 0.1658, 0.9598], ["O", 0.318, 0.5086, 0.9163], ["O", 0.7036, 0.0328, 0.6974], ["Si", 0.3442, 0.3282, 0.8761], ["Al", 0.0271, 0.8241, 0.7171], ["Al", 0.7964, 0.2401, 0.8759], ["N", 0.3367, 0.6747, 0.647], ["Si", 0.3503, 0.6785, 0.7146], ["N", 0.2719, 0.9777, 0.9011], ["Al", 0.6655, 0.4695, 0.7669], ["O", 0.8202, 0.8189, 0.8196], ["Al", 0.7828, 0.9682, 0.8318], ["N", 0.02, 0.9801, 0.6474], ["N", 0.6347, 0.1157, 0.9022], ["N", 0.1407, 0.5077, 0.8267], ["O", 0.6967, 0.8642, 0.8635], ["N", 0.1997, 0.509, 0.7061], ["O", 0.9772, 0.3977, 0.8809], ["Al", 0.846, 0.819, 0.6607], ["N", 0.6702, 0.3133, 0.6478], ["N", 0.1538, 0.2315, 0.8822], ["Al", 0.0127, 0.899, 0.8113], ["O", 0.701, 0.5928, 0.8602], ["N", 0.0281, 0.0522, 0.7871], ["N", 0.7354, 0.9027, 0.748], ["N", 0.0948, 0.7128, 0.7381], ["N", 0.4407, 0.7873, 0.8893], ["Al", 0.4938, 0.1615, 0.8802], ["Si", 0.835, 0.3912, 0.6676], ["Si", 0.3501, 0.3458, 0.6612], ["N", 0.6637, 0.3295, 0.9583], ["Si", 0.1745, 0.9918, 0.6618], ["N", 0.3455, 0.169, 0.6477], ["N", 0.4988, 0.6332, 0.8064], ["O", 0.4894, 0.0137, 0.9611], ["Si", 0.1986, 0.2047, 0.7837], ["N", 0.9957, 0.5287, 0.9628], ["O", 0.8486, 0.7769, 0.6979], ["Al", 0.3294, 0.5172, 0.8249], ["N", 0.796, 0.6484, 0.9615], ["N", 0.3151, 0.1463, 0.7957], ["Si", 0.1588, 0.6564, 0.9501], ["Si", 0.0587, 0.3881, 0.7969], ["Si", 0.511, 0.1648, 0.6614], ["N", 0.2008, 0.856, 0.6454], ["Al", 0.7265, 0.1511, 0.788], ["N", 0.831, 0.5299, 0.9045], ["Al", 0.7296, 0.741, 0.7312], ["Al", 0.5855, 0.3135, 0.8263], ["Si", 0.9755, 0.0744, 0.8863], ["O", 0.8914, 0.2688, 0.8043], ["N", 0.1367, 0.9902, 0.8423], ["O", 0.384, 0.7296, 0.7497], ["Si", 0.9265, 0.9867, 0.7562], ["N", 0.3474, 0.8295, 0.6974], ["N", 0.3027, 0.6436, 0.9641], ["O", 0.4986, 0.6845, 0.7005], ["N", 0.6826, 0.3186, 0.8605], ["Al", 0.0757, 0.3319, 0.8597], ["N", 0.0562, 0.7581, 0.7986], ["N", 0.1878, 0.974, 0.6986], ["Si", 0.682, 0.4534, 0.8828], ["N", 0.5669, 0.1682, 0.799], ["N", 0.5014, 0.9983, 0.646], ["N", 0.6115, 0.6846, 0.908], ["Al", 0.4991, 0.7795, 0.7868], ["N", 0.4082, 0.011, 0.8502], ["N", 0.5001, 0.1386, 0.6975], ["N", 0.3403, 0.8053, 0.8019], ["O", 0.3813, 0.351, 0.6954], ["N", 0.8371, 0.0291, 0.9128], ["N", 0.48, 0.502, 0.9618], ["Al", 0.1262, 0.3358, 0.7348], ["Al", 0.6547, 0.2532, 0.7233], ["Al", 0.4889, 0.3345, 0.9435], ["O", 0.6002, 0.5601, 0.7418], ["Al", 0.1619, 0.4842, 0.6663], ["O", 0.1827, 0.3511, 0.9643], ["Al", 0.656, 0.6374, 0.8229], ["Al", 0.8289, 0.5132, 0.9449], ["N", 0.5381, 0.2951, 0.7487]]}, "definitions": "The barrier for holes is the channel's valence edge less the insulator's, and that for electrons is the insulator's conduction edge less the channel's. By our own rule, the glass's valence edge passes over one filled level for every 20 anions, which in oxides usually puts it 0.2 to 0.7 eV under the highest, and with nitrogen can put it further. Its conduction edge passes over up to as many empty levels that are spread over fewer than ten atoms.", "run_times": ["r²SCAN and HSE06 on the channel's crystal (8 atoms): 8 s on 16 vCPUs (Intel Xeon).", "melt, quench and vibrations of the glass with PET-MAD, 6 runs (131 atoms): 1,250 to 4,583 s each on 4 vCPUs (AMD EPYC, Intel Xeon).", "r²SCAN relaxation of the glass in the DFT code, 6 runs (131 atoms): 103 to 404 s each on 16 vCPUs (AMD EPYC, Intel Xeon).", "levels of the glass in the DFT code, once with HSE06 and twice with dielectric-dependent PBE0, 6 runs (131 atoms): 139 to 274 s each on 16 vCPUs (AMD EPYC).", "melt and quench of the insulator on the channel with PET-MAD, 10 runs (301 atoms): 587 to 1,867 s each on 16 vCPUs (AMD EPYC, Intel Xeon).", "r²SCAN relaxation of the stack in the DFT code, 10 runs (397 atoms): 137 to 647 s each on 16 vCPUs (Intel Xeon)."]}